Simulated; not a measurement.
{"formula": "LiSbS2", "space_group": "R-3", "property": "surface energy and band edges", "of": {"face": "(1 3 -4 4)", "termination": "0.333333 Li (out of LiSbS2), with Li0.666667SbS2 (out of LiSbS2) at 0.22 Å and LiSbS2 at 1.89 Å beneath it as cut"}, "method": {"name": "r²SCAN on a slab, with HSE06 for the band edges that are marked so", "program": "dft", "known_error": "In our tests on ten faces, ionisation energies were on average 0.4 eV off in HSE06 and 0.8 in r²SCAN, and up to 1.1 and 1.7 too low (MgO), and seven faces' affinities 0.3 and 0.4 eV off on average, and up to 0.9 and 1.2; the surface energy is untested."}, "notes": ["The band edges are the crystal's own, and leave out the face's states in the gap.", "The cut isn't flat, but goes round some atoms.", "The slab is bare and stoichiometric. A learned potential (PET-OMat) chose its cut and starting positions, from which r²SCAN relaxed it, with its middle held. A reconstruction may have been missed.", "The values leave out spin–orbit coupling.", "The remaining notes are on the crystal's structure and ground state.", "A real form can lie above another if it is made at high pressure or temperature. DFT can also misrank two forms, as r²SCAN puts rutile above anatase, and hcp Co above bcc.", "The gap in r²SCAN is typically 20 to 30% too narrow, by our tests."], "caution": "Some of these results are doubtful; see the notes after them.", "structure": {"cell": {"a": 14.029, "c": 9.398}, "sites": [["Li", "18f", 0.0124, 0.4222, 0.1747], ["Sb", "18f", 0.0515, 0.8788, 0.8169], ["S", "18f", 0.0054, 0.5796, 0.338], ["S", "18f", 0.0477, 0.8714, 0.3168]], "relaxed_in": "r²SCAN", "starting_structure": "a calculated one from the Materials Project", "slab": {"atoms": 216, "thickness_A": 17.3, "surface_cell": {"a": 16.5, "b": 16.89, "gamma": 96.1}}}, "values": {"surface_energy_J_per_m2": 0.28, "ionisation_energy_eV": 5.3, "electron_affinity_eV": 3.74, "ionisation_energy_hse06_eV": 5.54, "electron_affinity_hse06_eV": 3.62, "gap_at_face_eV": 1.41, "filled_surface_states_above_valence_top_eV": 0.15, "tensile_surface_stress_averaged_over_directions_N_per_m": 0.1, "outer_atoms_move_out_from_slab_middle_A": {"Li": -0.48}}, "ground_state": {"method": "r²SCAN", "program": "dft", "energy_above_hull_meV_per_atom": 16, "magnetic_order": "none"}, "notes_on_the_results": {"notes": ["The cut breaks 7.9 Li–S (2.61 to 2.88 Å) and 1.4 Sb–S (2.47 to 2.57 Å) bonds per nm², besides 5.1 Sb–S (3.06 to 3.22 Å) and 2.2 Li–S (3.06 Å) contacts, for the two new faces together.", "Another cut of this face, which the learned potential puts about as low or lower, wasn't calculated to the end or failed a check.", "The remaining notes are on the crystal's structure and ground state.", "The crystal lies 16 meV per atom above another structure of this formula, one from our own calculations in space group Pnma."]}, "run_times": {"this_property": ["The learned potential PET-OMat, first guess at the structure, which DFT may not use (24 atoms): 11 s on 4 vCPUs (AMD EPYC).", "The learned potential PET-OMat, screening and relaxations of candidate slabs, 5 runs: from 7 s (at most 128 atoms) to 4.9 min (at most 128 atoms, 13 faces) on 16 vCPUs, summing to 16 min.", "r²SCAN relaxation in a fixed cell, 10 runs (cell with vacuum): from 16 s (48 atoms, 4 k-points, 6 steps) to 5.2 min (144 atoms, 9 k-points, 9 steps) on 16 vCPUs (AMD EPYC), summing to 14 min.", "r²SCAN single point, 16 runs: from 8 s (24 atoms, 27 k-points) to 10 min (144 atoms, 16 k-points, cell with vacuum) on 16 vCPUs, summing to 27 min.", "r²SCAN single point (24 atoms, 36 k-points): 58 s on 4 vCPUs (Intel Xeon).", "r²SCAN single point with band energies, 4 runs (cell with vacuum): from 2.8 min (144 atoms, 3 k-points, bands at 11 k-points) to 6.2 min (216 atoms, 4 k-points, bands at 14 k-points) on 16 vCPUs, summing to 16 min.", "r²SCAN single point with band energies (24 atoms, 3×3×3 k-mesh, bands at 1 k-point): 9 s on 4 vCPUs (AMD EPYC).", "HSE06 single point with band energies (24 atoms, 3×3×3 k-mesh, bands at 3 k-points): 33 s on 16 vCPUs (AMD EPYC).", "HSE06 single point, 3 runs (cell with vacuum): from 38 s (48 atoms, 4 k-points) to 3.7 min (144 atoms, 1 k-point) on 16 vCPUs (AMD EPYC), summing to 7.0 min.", "Together these used 21 vCPU-hours.", "These runs were for 5 cuts of its faces together."]}}